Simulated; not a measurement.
{"fragment": "cyclo[CH(O)CHCHCHCHCH]", "formula": "C6H6O", "face": "Ir(100)", "about": "Part of a network of reactions for the thermal atomic layer deposition of Ir on itself. The slab was cut from the crystal at rev-vdW-DF2's lattice (a = 3.859 Å), and is 7.7 Å thick, with its lowest 60% of atoms held. In rev-vdW-DF2 its surface energy is 22% above that of the lowest face that was tried, (111). In rev-vdW-DF2's tests of this slab with Cl, CO and an adatom, a finer k-mesh than the energies' moved an energy of adsorption by up to 0.009 eV (0.5%), a wider cell (where the site was the same) by 0.02 eV (0.9%), and more held layers by 0.06 eV (3.3%), where the percentages are of those energies' mean size. This face is as it was cut. A real clean Ir(100) takes on a denser, nearly hexagonal top layer, which many adsorbates undo, and which wasn't calculated.", "method": "Plane-wave PAW DFT. rev-vdW-DF2 made the structures and vibrations, from starts that learned potentials proposed, and r²SCAN+rVV10, optB88-vdW and RPBE are single points on those structures. optB88-vdW is close kin to rev-vdW-DF2, so their agreement shows little, and RPBE has no dispersion, so it binds large fragments too weakly. A star marks what is adsorbed. Each fragment is alone in its cell on a clean face, where a film that grows is crowded and rough. Energies are electronic, with no zero-point energy unless they say so. The slab is Ir80, with its lowest 48 atoms held, in a cell of 1.19 nm² by 25 Å, with a dipole correction. Its k-mesh is 2×2 shifted for structures and 3×3 shifted for energies, which are extrapolated from a Gaussian smearing of 0.2 eV. Each energy had a search for lower electronic states. rev-vdW-DF2's also tested for a magnet, and the other methods have spin only where it found one. Free molecules and solids were relaxed in rev-vdW-DF2 too, in cells and meshes of their own, and each method has one cutoff for them and the slab. Atoms count as bonded within 1.22 times the sum of their covalent radii plus 0.1 Å, and hollows of different stacking aren't told apart. Wavenumbers are with the slab held still, so by the reduced mass the stretch of a bond to one of its atoms is too low, by up to about half where that atom is much the lighter.", "search": "The learned potential PET-MAD relaxed 112 starts, which were made by docking it at random sites. It then tried 96 changes to the lowest. Another learned potential relaxed 144 more starts. DFT relaxed 5 of the proposed structures.", "known_errors": ["Against 9 binding energies of H, O and small molecules on Ru, Rh and Ir, derived from measurements, the mean absolute error was 0.33 eV (29% of the mean size) in rev-vdW-DF2, 0.49 (43%) in r²SCAN+rVV10, 0.33 (29%) in optB88-vdW and 0.29 (25%) in RPBE. In rev-vdW-DF2, all of them were too strong. RPBE's error is mostly that of NH₃ and two alkanes, which it binds too weakly or not at all. In rev-vdW-DF2, 7 differences between them of over 0.2 eV (0.61 on average) were 25% off, and 100% had the right sign. So rev-vdW-DF2 missed our pass mark (0.2 eV and 25%, with differences under 50% off and 85% right in sign). Trends between faces are barely tested. No measured case had a halogen, a precursor or a large ligand, or was on Mo or a compound.", "A random 75 early fragments were searched again, about three times as hard and from another seed. In rev-vdW-DF2 that found a state over 0.1 eV lower (3% of a mean formation energy) in 6 of them, by at most 0.8 eV. The larger ones among them had had about 50 to 65 starts on PET-MAD, where later ones have 112."], "first_starts_that_became_something_else_on_PET-MAD": {"cyclo[C(O)CHCHCHCHCH]* + H*": 14, "cyclo[CCHCH(O)CHCHCH]* + H*": 8, "CHCHCHCHCHCHO*": 6, "cyclo[CCHCHCH(O)CHCH]* + H*": 4, "others": 14}, "formation_energy_eV": {"reaction": "H2O(g) + 6 CH4(g) → cyclo[CH(O)CHCHCHCHCH]* + 10 H2(g)", "rev-vdW-DF2": 4.71, "r²SCAN+rVV10": 5.18, "optB88-vdW": 4.8, "RPBE": 7.5, "range": "2.79 eV, 50% of their mean size (0.47 eV without RPBE)", "signs": "agree"}, "in_rev-vdW-DF2": {"bonded": "O to 2 Ir; C to 1 Ir (×4); C to 2 Ir", "bonds_to_the_slab_Å": {"O1–Ir(s)": [2.15, 2.2], "C4–Ir(s)": [2.08], "C6–Ir(s)": [2.49, 2.49], "C8–Ir(s)": [2.41], "C10–Ir(s)": [2.36], "C12–Ir(s)": [2.07]}, "own_bonds_Å": {"O1–C2": 1.49, "C2–C4": 1.51, "C4–C6": 1.47, "C6–C8": 1.43, "C8–C10": 1.46, "C2–C12": 1.53, "C10–C12": 1.5}, "bader_charge_e": -0.59, "bader_charges_e": {"O1": -0.89, "C2": 0.43, "C4": -0.1, "C6": -0.09, "C8": -0.08, "C10": -0.11, "C12": -0.11}, "work_function_eV": {"clean": 5.81, "with_it": 4.79}, "d_band_centre_of_the_bonded_atoms_when_clean_eV": -2.02, "largest_move_of_a_slab_atom_Å": 0.1, "wavenumbers_cm-1": "69 111 168 245 316 324 431 451 457 510 551 561 630 758 772 791 821 839 885 905 920 955 1006 1065 1093 1137 1217 1226 1284 1307 1324 1358 1386 2868 2998 3017 3034 3072 3091", "poses_and_their_eV_above_it_on_the_structures_mesh": [["O to 2 Ir; C to 1 Ir (×4); C to 2 Ir", 0.0], ["O to 2 Ir; C to 1 Ir (×5)", 0.0], ["O to 1 Ir; C to 1 Ir (×5)", 0.08]], "structure_Å": "O1 0.00 0.00 1.67; C2 -0.03 1.32 2.36; H3 0.01 1.03 3.43; C4 -1.34 2.03 2.06; H5 -2.22 1.51 2.47; C6 -1.44 3.49 2.12; H7 -2.39 3.91 2.45; C8 -0.28 4.34 2.14; H9 -0.34 5.31 2.64; C10 1.03 3.71 2.04; H11 1.86 4.23 2.53; C12 1.16 2.22 2.02; H13 2.09 1.87 2.49; Ir(s) -1.43 -0.49 0.08; Ir(s) 1.37 -0.47 0.08; Ir(s) -1.47 2.21 -0.01; Ir(s) -1.41 4.95 0.09; Ir(s) 1.36 4.94 0.06; Ir(s) 1.37 2.23 -0.04"}, "run_times": ["a search for a fragment's poses with the learned potential PET-MAD (93 atoms): 1,010 s on 16 vCPUs (Intel Xeon).", "relaxations with a learned potential, and not DFT (93 atoms): 13 s on one shared H100.", "rev-vdW-DF2 relaxation of a slab, 6 runs (80 to 93 atoms): 58 to 614 s each on 16 vCPUs (AMD EPYC, Intel Xeon).", "rev-vdW-DF2 single point on a slab, with a search for lower electronic states, 4 runs (80 to 93 atoms): 29 to 2,098 s each on 16 vCPUs (AMD EPYC, Intel Xeon).", "r²SCAN+rVV10 single point on a slab, with a search for lower electronic states, 2 runs (80 to 93 atoms): 193 to 379 s each on 16 vCPUs (AMD EPYC, Intel Xeon).", "optB88-vdW single point on a slab, with a search for lower electronic states, 2 runs (80 to 93 atoms): 49 to 426 s each on 16 vCPUs (AMD EPYC, Intel Xeon).", "RPBE single point on a slab, with a search for lower electronic states, 2 runs (80 to 93 atoms): 56 to 57 s each on 16 vCPUs (AMD EPYC).", "rev-vdW-DF2 force constants of an adsorbate by finite differences in the DFT code, 3 runs (93 atoms): 677 to 1,267 s each on 16 vCPUs (Intel Xeon)."]}